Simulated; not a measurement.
{"formula": "CaS3O10", "space_group": "P2_1/c", "property": "point defect", "of": {"defect": "interstitial O"}, "method": {"name": "r²SCAN supercell at one k-point, searched from several starting structures in PBEsol, corrected for its size, and set against HSE06's band edges", "program": "VASP 6.6.1, with our DFT code for the band edges and the permittivity, and pydefect 0.10.1 for the correction"}, "notes": ["Charges from 0 to −2 were calculated, in a supercell of 112 atoms whose images lie 12.4 Å apart. There, at one mean-value k-point, away from Γ, VASP relaxed eight defect structures with PBEsol, and then, with r²SCAN, the best at each charge that the defect held. A relaxation stops, often at its first step in the second functional, once it is predicted to gain under 4 meV more in the first or 8 meV in the second, and that gain is counted. One that runs out of steps may have up to 50 meV left. The size correction (after Kumagai and Oba) uses a static permittivity of 5.3 to 6.1 by axis.", "Each charge's spin was chosen at a k-point that splits degenerate levels, and in PBEsol unless another came close there, so a higher one may be the true one. Only its likeliest places were calculated, so a lower one may have been missed. Only the nearest neighbours are listed, so longer bonds may be left out.", "The remaining notes are on the crystal's structure and ground state.", "The gap in r²SCAN is typically 20 to 30% too narrow, by our tests."], "caution": "Some of these results are doubtful; see the notes after them.", "values": {"stable_charges": null, "transition_levels": null, "formation_energy_with_fermi_level_at_valence_band_top_eV": null, "formation_energy_with_fermi_level_in_mid_gap_eV": null}, "structure": {"cell": {"a": 8.425, "b": 9.075, "c": 12.935, "beta": 128.83}, "sites": [["Ca", "4e", 0.2259, 0.2253, 0.0228], ["S", "4e", 0.0556, 0.0763, 0.2128], ["S", "4e", 0.2961, 0.612, 0.1388], ["S", "4e", 0.3533, 0.6645, 0.502], ["O", "4e", 0.0078, 0.5759, 0.6728], ["O", "4e", 0.0918, 0.6552, 0.0795], ["O", "4e", 0.1182, 0.1609, 0.1497], ["O", "4e", 0.1646, 0.1045, 0.3511], ["O", "4e", 0.1784, 0.6497, 0.3488], ["O", "4e", 0.3196, 0.5644, 0.5716], ["O", "4e", 0.328, 0.0423, 0.6338], ["O", "4e", 0.3299, 0.6721, 0.0273], ["O", "4e", 0.4526, 0.6863, 0.26], ["O", "4e", 0.4608, 0.1578, 0.9793]], "relaxed_in": "r²SCAN", "starting_structure": "a calculated one from the Materials Project"}, "ground_state": {"method": "r²SCAN", "program": "our DFT code", "energy_above_hull_meV_per_atom": 0, "magnetic_order": "none"}, "notes_on_the_results": {"notes": ["The band edges are HSE06's, by our DFT code, 7.3 eV apart. Aligned by the mean electrostatic potential, HSE06's valence-band top lies 0.86 eV below r²SCAN's, and its conduction-band bottom 0.53 eV above r²SCAN's, whose gap is 5.89 eV with the supercell's settings. Unless it is said below, a deep level stays put while those edges move, so its depth changes by that edge's shift.", "The defect's levels aren't settled, since at a charge of −2 a run didn't finish or didn't settle.", "The study goes on without counting those runs of the defect, so none of the numbers below is settled. That leaves no calculated state at a charge of −2, though one there may be stable. It may lie far lower, so any formation energy below may be far too high, and any charge beyond those that were calculated is a guess. As the Fermi level rises through the gap, the defect's charge goes from 0 to −1. (0/−1) lies 0.78 eV above the valence-band top and 6.49 eV below the conduction-band bottom.", "At a charge of −1, with one unpaired electron and 86% of the atoms' spin on two O, it has 1 S at 1.49 Å, and one S atom has moved 0.9 Å towards it. At a charge of 0, it has 1 O at 1.56 Å and 1 S at 1.65 Å.", "Formation energy, not settled: 0.92 eV with the Fermi level in mid-gap (3.78 eV at the valence-band top and −2.72 eV at the conduction-band bottom), under the conditions of growth that favour the defect most, with a chemical potential, counted from the element at 0 K, of −1.10 eV for O, in equilibrium with O₂ gas at 1000 K and 1 bar. Under the conditions that favour it least, it costs 0.48 eV more. Where the energy is below zero, the defect would form until it had moved the Fermi level.", "At a charge of 0 the defect can capture an electron from the conduction-band bottom, which frees 6.49 eV. Its luminescence isn't settled, since its levels aren't, so these numbers are only for information. The atoms then move, by 7.0 amu^½ Å in mass-weighted distance, and give 5.57 eV to phonons, so the emission peaks at 0.92 eV. Of that relaxation, 0.45 eV is the correction for the cell's size, mostly for the ions' polarisation beyond it. The motion and its forces are only those within the cell. By the forces that set off that motion, the phonons' mean energy is 83 meV, and so the Huang–Rhys factor is 67. That makes the band 1.60 eV wide at half its height in the cold, and 1.67 eV at 300 K. The two states' parabolas cross 0.04 eV up, which is the classical barrier to capture without light. Any error in HSE06's gap passes into these energies.", "At a charge of −2 at least one starting structure didn't settle, or rearranged the whole cell, and is left out. No run was made at a positive charge, since the search stops where PBEsol shows no level of the defect's own for more holes, so such a state isn't ruled out."], "on_the_method": {"known_error": "This sort of defect wasn't checked systematically, but donors' levels deeper than 0.1 eV were 0.4 eV from measured ones on average, and anion vacancies' 0.6 eV; formation energies were 0.5 eV off for Schottky and Frenkel pairs, nearly all in halides, and a like calculation of neutral oxygen vacancies was 0.8 eV off."}}, "run_times": {"this_property": ["Our DFT code, r²SCAN single point (56 atoms, 12 k-points): 20 s on 4 vCPUs (Intel Xeon 6975P-C).", "Our DFT code, HSE06 single point with band energies (56 atoms, 8 k-points, bands at 1 k-point): 3.1 min on 32 vCPUs (AMD EPYC).", "Our DFT code, r²SCAN single point with band energies (56 atoms, 36 k-points, bands at 4 k-points): 16 s on 16 vCPUs (AMD EPYC).", "Our DFT code, r²SCAN DFPT Γ-point phonons, permittivity and Born charges with their ground state (56 atoms, 12 k-points, further k-points of its own for the field's response): 3.6 min on 16 vCPUs (AMD EPYC).", "pydefect, finite-size charge corrections, 4 runs: 2 s each on 4 vCPUs (AMD EPYC), summing to 8 s.", "Its runs, timed or not, include those on the perfect crystal, and any on an element, but not those behind its hull of competing phases."]}}